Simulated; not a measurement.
{"molecule": "SH(NMe2)", "what": "The cross section and rate for the ionisation of (dimethylamido)hydridosulfur by electrons, with its polarisability, in the gas", "formula": "C2H7NS", "ligands": {"NMe2": "dimethylamido"}, "about": "Each species is calculated as one molecule in vacuum, in its lowest form found. Molecules are chosen to fill series, and some have never been made.", "series": ["The ions of MH(NMe2), in the gas", "The ions of SHX, in the gas", "The ions of SH₂₋ₙ(NMe2)ₙ, in the gas"], "method": {"structure": "The lowest form found of the neutral, a singlet, from starts that the learned potential OrbMol-v2 proposed. It was relaxed in ωB97X-D3(BJ), in PySCF.", "cross_section": "The binary-encounter-Bethe (BEB) model of Kim and Rudd (Phys. Rev. A 50, 3954), a formula with no fitted constant, on the binding and kinetic energies of Hartree–Fock orbitals from PySCF 2.15.1. Those are in def2-TZVP. The level with the largest share (99%) of the orbital that ωB97X-D3(BJ)'s ion lacks is moved to ωB97M-V's vertical ionisation energy, as is any that lies above that, and the others keep Hartree–Fock's energies, which are often too deep. The rates depend strongly on those levels, so they're rougher than the peak. It's the total over all the ions that a collision gives, but leaves out excitation followed by autoionisation. Orbitals of like energies are listed together. Atoms beyond Ne have that basis uncontracted, and SBKJC core potentials, after Huo and Kim (Chem. Phys. Lett. 319, 576). Ionisation from those cores is left out.", "on_G₀W₀'s_levels": "The same sum, on ωB97X-D3(BJ)'s orbitals in that basis, with their binding energies from PySCF's G₀W₀ (density-fitted, by analytic continuation), and with no level moved. Each estimates a band of the photoelectron spectrum, without spin–orbit coupling, though beyond about 20 eV a real band often breaks up into satellites. Levels that DFT puts deeper than 40 eV only keep DFT's energies, and are marked so. A level's make-up is Löwdin's, in the free atoms' orbitals.", "dipole_and_polarisability": "ωB97M-V without its VV10 term, in PySCF, with all electrons in x2c-TZVPPall and diffuse functions. The polarisability is the electronic part alone, from the dipole in small static fields."}, "checks_against_measurements": ["On 13 measured peak cross sections of main-group molecules (etchants, CO2 and halides of Si, Ga, Ge and Sn), BEB on Hartree–Fock's levels is off by a mean of 1.54 Å² (20.6%), and it misses the limits that were set beforehand (20% in values, 50% in their differences, and 85% of those with the right sign). Its mean signed error is -9.8%, and its largest is 3.71 Å². Its differences between related molecules are 38% off, and 10 of the 11 that are clearly not zero have the right sign. On those 13, BEB on G₀W₀'s levels is off by 22.7%, and misses the limits too. On 7 more (alcohols, oxides of nitrogen and C2H2), which are too few to judge, the two are off by 12.5% and 20.6%, or 16.1% and 19.5% with a rough value for SiMe4.", "The rates, and the cross sections away from the peak, aren't checked.", "On 240 measured photoelectron bands up to 20 eV, of 50 small closed-shell molecules with no metal (matched in order), G₀W₀ is off by a mean of 0.24 eV (1.6%) and at most 1.0 eV, which passes the limit of 3% that was set beforehand. On 58 measured first bands of closed shells, many with heavy atoms, G₀W₀ is off by a mean of 0.15 eV (1.3%) and at most 0.5 eV, which passes the limit of 3% that was set beforehand. Radicals' aren't checked.", "On 16 measured polarisabilities (of hydrides, halides, three metallocenes and OsO4), ωB97M-V is off by a mean of 0.31 Å³ (3.6%), which passes the limit of 6% that was set beforehand, as do its trends. It had no case like this one, so this counts as unchecked."], "vertical_ionisation_energy_eV": {"ωB97M-V": 9.1, "PBE0-D3(BJ)": 8.97, "r²SCAN-D4": 8.88, "B2GP-PLYP-D3(BJ)": 9.1, "CCSD(T)": 9.18}, "Hartree–Fock_orbitals_[binding_eV,kinetic_eV,electrons]": [[9.8, 21.8, 2], [10.3, 41.7, 2, "moved to the ionisation energy"], [12.8, 27.0, 2], [14.3, 33.2, 2], [15.0, 27.2, 4], [16.9, 33.8, 2], [17.3, 26.6, 2], [17.8, 27.7, 2], [22.2, 34.1, 2], [26.2, 37.2, 2], [26.3, 22.9, 2], [33.8, 43.2, 2], [306.2, 435.9, 4], [424.0, 601.9, 2]], "BEB_cross_section_Å²": {"10 eV": 0.154, "12 eV": 0.79, "15 eV": 1.86, "20 eV": 4.3, "30 eV": 7.96, "50 eV": 11.0, "70 eV": 11.6, "100 eV": 11.2, "200 eV": 8.8, "500 eV": 5.11, "1000 eV": 3.08}, "its_peak": {"eV": 72, "Å²": 11.6}, "BEB_rate_coefficient_for_Maxwellian_electrons_m³_per_s": {"kT = 2 eV": {"value": 3.8e-16, "with_the_methods'_highest_and_lowest_ionisation_energies": [3.7e-16, 4e-16]}, "kT = 3 eV": {"value": 2.7e-15, "with_the_methods'_highest_and_lowest_ionisation_energies": [2.7e-15, 2.8e-15]}, "kT = 5 eV": {"value": 1.6e-14, "with_the_methods'_highest_and_lowest_ionisation_energies": [1.6e-14, 1.7e-14]}, "kT = 10 eV": {"value": 8.2e-14, "with_the_methods'_highest_and_lowest_ionisation_energies": [8.1e-14, 8.3e-14]}}, "on_G₀W₀'s_levels": {"G₀W₀_levels_[binding_eV,kinetic_eV,electrons,make-up]": [[9.4, 43.1, 2, "64% N 2p, 23% H 1s"], [9.5, 22.3, 2, "93% S 3p"], [12.3, 27.3, 2, "50% S 3p"], [13.5, 33.7, 2, "54% C 2p, 34% H 1s"], [14.3, 27.5, 4, "46% C 2p, 34% H 1s"], [15.8, 34.7, 2, "44% C 2p, 29% N 2p"], [16.1, 26.5, 2, "45% C 2p, 22% H 1s"], [16.6, 28.4, 2, "31% C 2p, 24% H 1s"], [20.0, 35.5, 2, "33% H 1s"], [23.0, 23.4, 2, "43% S 3s, 21% N 2p"], [23.4, 38.3, 2, "47% C 2s, 30% H 1s"], [28.9, 43.3, 2, "45% N 2s"], [280.2, 435.5, 4, "99% C 1s", "DFT's"], [392.8, 601.4, 2, "100% N 1s", "DFT's"]], "BEB_cross_section_Å²": {"10 eV": 0.174, "12 eV": 0.815, "15 eV": 2.07, "20 eV": 4.82, "30 eV": 8.86, "50 eV": 12.0, "70 eV": 12.6, "100 eV": 12.1, "200 eV": 9.44, "500 eV": 5.46, "1000 eV": 3.29}, "its_peak": {"eV": 70, "Å²": 12.6}, "BEB_rate_coefficient_for_Maxwellian_electrons_m³_per_s": {"kT = 2 eV": 4e-16, "kT = 3 eV": 3e-15, "kT = 5 eV": 1.8e-14, "kT = 10 eV": 9e-14}, "agreement": "Its first level, at 9.36 eV, is 3% above ωB97M-V's vertical ionisation energy. Its peak is 9% above that on Hartree–Fock's levels, and its rate at kT = 3 eV is 10% above theirs."}, "in_ωB97M-V": {"dipole_moment_D": 1.76, "mean_polarisability_Å³": 8.66}, "atoms_in_ωB97X-D3(BJ)_Å": "S 0.000 0.000 0.000; H -1.333 0.240 -0.079; C 0.330 2.577 0.477; N 0.480 1.242 1.034; C -0.044 1.132 2.387; H -0.729 2.866 0.376; H 0.797 2.616 -0.507; H 0.823 3.299 1.134; H 0.453 1.866 3.026; H -1.131 1.315 2.425; H 0.154 0.132 2.773", "run_times": ["ωB97X-D3(BJ) relaxations of a neutral species, with its vibrations, and its single points in four functionals and with spin–orbit coupling, and its ions at that structure, its Hartree–Fock orbitals and its dipole in small fields, in PySCF (11 atoms): 455 s on 4 vCPUs (Intel Xeon).", "ωB97X-D3(BJ) single points of a neutral and its cation, with the neutral's Hartree–Fock orbitals and G0W0 levels, in PySCF (11 atoms): 44 s on 4 vCPUs (Intel Xeon)."]}